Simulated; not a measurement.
{"series": "Core levels after a step on several surfaces: tBuOH replaces a surface OH with OtBu, releasing H₂O", "what_changes": "the surface", "about": "These values are gathered from the members' own records, and the series may have further members that aren't given here. A pair of members is compared in the methods that have both. The methods disagree on it if two put it in opposite orders, each by more than any stated margin, and it's otherwise too close to tell if one is within that margin. Signs are counted likewise. A percentage is null where the mean size is within the margin. Agreement between methods doesn't show that they're right.", "quantities": [{"quantity": "O 1s binding energy from the clean face's vacuum level, in eV", "methods_and_checks": ["Plane-wave PAW DFT in VASP 6.6.1, as the difference of total energies with and without a core hole, corrected on a surface for the hole's periodic images. Each functional takes the same structure, which r²SCAN+rVV10 in our DFT code relaxed, mostly from a learned potential's proposal. Each element's binding energies are tied to one measured line, so the functionals' agreement on their size shows little, and it's their changes between members that test them. The runs have a frozen core, and on our test molecules r²SCAN's 2p shifts of Al, Si, P and S were on average 6 to 7% larger than all-electron PySCF's, by up to 0.6 eV, and some metals' were off by as large a share or more. A small shift whose initial- and final-state parts nearly cancel can be off by a larger one. A member with unlike atoms of an element gives the sort that its note names. Unless the quantity names an element, that atom can be of another element from one member to the next, as the one that binds comes first. Outside metals each face has its own zero, its vacuum level, so a change of binding energy between faces includes that of their potentials, and spectra wouldn't show it as it stands. Members can differ in their site and coverage, and their own records have the known errors."], "members": [{"member": "hydroxylated anatase TiO₂(001), with 4.7 terminal OH per nm²", "note": "1s of O in C4H9O, bonded to C, and to Ti of the surface", "r²SCAN": 536.55, "HSE06": 536.56, "PBEsol": 536.66}, {"member": "hydroxylated wurtzite ZnO(0001), with 5.6 bridging OH per nm²", "note": "1s of O in C4H9O, bonded to C, and to 2 Zn of the surface; its own record has a doubt", "r²SCAN": 533.98, "HSE06": 533.92, "PBEsol": 534.13}], "agreement": {"margin": 0.1, "all methods": {"on_each_member's_sign": {"agree": 2, "disagree": 0}, "on_each_pair's_order": {"agree": 1, "disagree": 0}}, "HSE06 against r²SCAN": {"on_each_member's_sign": {"agree": 2, "disagree": 0}, "on_each_pair's_order": {"agree": 1, "disagree": 0}, "mean_difference": -0.025, "mean_absolute_difference_as_percent_of_the_mean_size": 0.0, "mean_absolute_difference_in_changes_between_members_as_percent_of_their_mean_size": 2.7}, "PBEsol against r²SCAN": {"on_each_member's_sign": {"agree": 2, "disagree": 0}, "on_each_pair's_order": {"agree": 1, "disagree": 0}, "mean_difference": 0.13, "mean_absolute_difference_as_percent_of_the_mean_size": 0.0, "mean_absolute_difference_in_changes_between_members_as_percent_of_their_mean_size": 1.6}}}, {"quantity": "C 1s binding energy from the clean face's vacuum level, in eV", "methods_and_checks": ["Plane-wave PAW DFT in VASP 6.6.1, as the difference of total energies with and without a core hole, corrected on a surface for the hole's periodic images. Each functional takes the same structure, which r²SCAN+rVV10 in our DFT code relaxed, mostly from a learned potential's proposal. Each element's binding energies are tied to one measured line, so the functionals' agreement on their size shows little, and it's their changes between members that test them. The runs have a frozen core, and on our test molecules r²SCAN's 2p shifts of Al, Si, P and S were on average 6 to 7% larger than all-electron PySCF's, by up to 0.6 eV, and some metals' were off by as large a share or more. A small shift whose initial- and final-state parts nearly cancel can be off by a larger one. A member with unlike atoms of an element gives the sort that its note names. Unless the quantity names an element, that atom can be of another element from one member to the next, as the one that binds comes first. Outside metals each face has its own zero, its vacuum level, so a change of binding energy between faces includes that of their potentials, and spectra wouldn't show it as it stands. Members can differ in their site and coverage, and their own records have the known errors."], "members": [{"member": "hydroxylated anatase TiO₂(001), with 4.7 terminal OH per nm²", "note": "1s of C in C4H9O, bonded to O and 3 C", "r²SCAN": 291.8, "HSE06": 291.91, "PBEsol": 291.86}, {"member": "hydroxylated wurtzite ZnO(0001), with 5.6 bridging OH per nm²", "note": "1s of C in C4H9O, bonded to O and 3 C; its own record has a doubt", "r²SCAN": 289.98, "HSE06": 290.08, "PBEsol": 290.02}], "agreement": {"margin": 0.1, "all methods": {"on_each_member's_sign": {"agree": 2, "disagree": 0}, "on_each_pair's_order": {"agree": 1, "disagree": 0}}, "HSE06 against r²SCAN": {"on_each_member's_sign": {"agree": 2, "disagree": 0}, "on_each_pair's_order": {"agree": 1, "disagree": 0}, "mean_difference": 0.105, "mean_absolute_difference_as_percent_of_the_mean_size": 0.0, "mean_absolute_difference_in_changes_between_members_as_percent_of_their_mean_size": 0.5}, "PBEsol against r²SCAN": {"on_each_member's_sign": {"agree": 2, "disagree": 0}, "on_each_pair's_order": {"agree": 1, "disagree": 0}, "mean_difference": 0.05, "mean_absolute_difference_as_percent_of_the_mean_size": 0.0, "mean_absolute_difference_in_changes_between_members_as_percent_of_their_mean_size": 1.1}}}, {"quantity": "shift from the substrate's own line, of a surface atom that the species has changed, in eV", "methods_and_checks": ["Plane-wave PAW DFT in VASP 6.6.1, as the difference of total energies with and without a core hole, corrected on a surface for the hole's periodic images. Each functional takes the same structure, which r²SCAN+rVV10 in our DFT code relaxed, mostly from a learned potential's proposal. Each element's binding energies are tied to one measured line, so the functionals' agreement on their size shows little, and it's their changes between members that test them. The runs have a frozen core, and on our test molecules r²SCAN's 2p shifts of Al, Si, P and S were on average 6 to 7% larger than all-electron PySCF's, by up to 0.6 eV, and some metals' were off by as large a share or more. A small shift whose initial- and final-state parts nearly cancel can be off by a larger one. A member with unlike atoms of an element gives the sort that its note names. Unless the quantity names an element, that atom can be of another element from one member to the next, as the one that binds comes first. Outside metals each face has its own zero, its vacuum level, so a change of binding energy between faces includes that of their potentials, and spectra wouldn't show it as it stands. Members can differ in their site and coverage, and their own records have the known errors."], "members": [{"member": "hydroxylated anatase TiO₂(001), with 4.7 terminal OH per nm²", "note": "2p3/2 of surface Ti bonded to 4 O, and to O of the species", "r²SCAN": -0.37, "HSE06": -0.48, "PBEsol": -0.31}, {"member": "hydroxylated wurtzite ZnO(0001), with 5.6 bridging OH per nm²", "note": "2p3/2 of surface Zn bonded to 3 O, and to O of the species; its own record has a doubt. Its polar slab has a field that, by a PBEsol test of one ending, lowers the top's lines against the substrate's own by roughly 0.2 eV, which can be most of a shift.", "r²SCAN": 0.24, "HSE06": 0.31, "PBEsol": 0.18}], "agreement": {"margin": 0.1, "all methods": {"on_each_member's_sign": {"agree": 2, "disagree": 0}, "on_each_pair's_order": {"agree": 1, "disagree": 0}}, "HSE06 against r²SCAN": {"on_each_member's_sign": {"agree": 2, "disagree": 0}, "on_each_pair's_order": {"agree": 1, "disagree": 0}, "mean_difference": -0.02, "mean_absolute_difference_as_percent_of_the_mean_size": 29.5, "mean_absolute_difference_in_changes_between_members_as_percent_of_their_mean_size": 29.5}, "PBEsol against r²SCAN": {"on_each_member's_sign": {"agree": 2, "disagree": 0}, "on_each_pair's_order": {"agree": 1, "disagree": 0}, "mean_difference": 0.0, "mean_absolute_difference_as_percent_of_the_mean_size": 19.7, "mean_absolute_difference_in_changes_between_members_as_percent_of_their_mean_size": 19.7}}}]}